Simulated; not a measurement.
{"formula": "Ta7Te12", "space_group": "C2/m", "property": "band gap", "method": {"name": "HSE06, without phonons or spin–orbit coupling", "program": "dft", "known_error": "In our tests HSE06 left no gap in two magnets that are measured to have one of about 1 eV or more."}, "notes": ["The calculation keeps the crystal's symmetry, so it could miss a gap that needs orbitals or charges to order, or atoms to pair.", "Spin–orbit coupling, which is left out, can open a gap in a partly filled 4d or 5d shell.", "An atomic sphere holds only a third to three quarters of a 4d or 5d ion's spin.", "The remaining notes are on the crystal's structure and ground state.", "The magnetic orders were compared without spin–orbit coupling, which is strong on Ta, and can change which is lowest.", "r²SCAN+rVV10 can give a metal moments that are too large, or that the real one lacks, and can choose the wrong order."], "caution": "The crystal's structure or ground state is in some doubt; see the notes after the results.", "values": {"band_gap_eV": 0.0, "sizes_of_the_largest_moments_within_atomic_spheres_μB": {"Ta": 0.9}}, "structure": {"cell": {"a": 6.393, "b": 11.073, "c": 14.142, "beta": 98.66}, "sites": [["Ta", "2a", 0, 0, 0], ["Ta", "4i", 0.0826, 0, 0.2481], ["Ta", "8j", 0.0835, 0.3333, 0.2503], ["Te", "4i", 0.2052, 0, 0.6213], ["Te", "4i", 0.3003, 0, 0.8795], ["Te", "8j", 0.2105, 0.1702, 0.1205], ["Te", "8j", 0.208, 0.3343, 0.6213]], "relaxed_in": "r²SCAN+rVV10", "starting_structure": "a guess, made by putting other elements into another crystal's structure, and relaxing or resizing it with learned potentials"}, "ground_state": {"method": "r²SCAN+rVV10", "program": "dft", "energy_above_hull_meV_per_atom": 66, "band_gap_eV": 0.0, "band_gap_with_spin_orbit_eV": 0.0, "magnetic_order": "ferromagnetic", "kind_of_order_is_decided_in_this_method": false}, "notes_on_the_results": {"notes": ["Neither spin has a gap at the Fermi level in HSE06.", "The remaining notes are on the crystal's structure and ground state.", "The magnetic order is undecided, since the lowest states are too close to rank with confidence."]}, "run_times": {"this_property": ["HSE06 single point with band energies, 2 runs (19 atoms, 45 k-points, bands at 10 k-points, spin-polarised): 2.0 to 2.2 min each on 32 vCPUs (AMD EPYC).", "PBEsol+U single point, 5 runs (19 atoms, 9 k-points, spin-polarised): 13 to 35 s each on 4 vCPUs, summing to 1.9 min.", "PBEsol+U search for the lowest filling of the orbitals (19 atoms, 9 k-points, spin-polarised, light settings): 4.3 min on 4 vCPUs (AMD EPYC).", "PBEsol+U single point (19 atoms, 9 k-points, spin-polarised): 1.9 min on 4 vCPUs (AMD EPYC).", "Together these used 2.8 vCPU-hours."]}}